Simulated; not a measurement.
{"formula": "Fe2IrCu", "space_group": "Cmmm", "property": "magnetocrystalline anisotropy and orbital moments", "method": {"name": "r²SCAN with spin–orbit coupling, in the projected form, by second variation, summed by tetrahedra, without the spins' canting", "program": "dft", "known_error": "On 20 ferromagnetic metals in our tests, given their measured structures and orders, it had the measured easy direction for 16 and the anisotropy constant within a factor of two for 10, but another order can reverse its sign. r²SCAN has no unique form for spins that can tilt. On 60 random magnets with small cells, in the DFT code but with smearing, older PAW data and coarser k-meshes, the spin–orbit part in its multicollinear form, which we trust less, differed from the projected form's by a median of 21%, and had the other sign for 6."}, "notes": ["With so heavy an element, second variation can be a third off a self-consistent result.", "The anisotropy is for 0 K, and includes the dipolar energy. We haven't tested the orbital moments against measurements.", "The remaining notes are on the crystal's structure and ground state.", "r²SCAN puts the magnetic metals Cr, Fe and Co too low in energy beside many of their compounds, so one that has been made can seem unstable, most of all where that element is among its competing phases.", "r²SCAN can give a metal moments that are too large, or that the real one lacks, and can choose the wrong order."], "structure": {"cell": {"a": 5.297, "b": 6.979, "c": 2.762}, "sites": [["Fe", "4e", 0.25, 0.25, 0], ["Ir", "2c", 0.5, 0, 0.5], ["Cu", "2d", 0, 0, 0.5]], "relaxed_in": "r²SCAN", "starting_structure": "a calculated one from the Alexandria database"}, "values": {"anisotropy_constant_MJ_per_m3": 1.45, "anisotropy_energy_meV_per_magnetic_atom": 0.23, "easy_axis": "a", "hard_axis": "c", "direction_is_clear_of_the_k_point_error": true, "orbital_moments_μB": {"spins along a": {"Fe": 0.065}, "spins along b": {"Fe": 0.067}}}, "ground_state": {"method": "r²SCAN", "program": "dft", "energy_above_hull_meV_per_atom": 89, "magnetic_order": "antiferromagnetic"}, "notes_on_the_results": {"notes": ["In the calculated order, spins are parallel out to 2.65 Å, and opposed in all of the Fe–Fe pairs at 2.76 Å and in none at 3.49 Å. The real crystal's pattern can be another.", "Spin–orbit coupling is added to the collinear state by second variation. In r²SCAN the spin moments within atomic spheres are Fe ±3.14 μB.", "The easiest direction is a. Spins along b cost 0.232 meV per magnetic atom more, and along c, the hardest, 1.649. The barrier between the first two is K = 1.45 MJ/m³, to within about 0.10 from the k-points and how they are summed.", "In meV per magnetic atom, the energy along b less that along a is made of +0.185 from spin–orbit coupling in second variation with smearing, +0.005 from removing the smearing and +0.041 from the dipolar fields between the atoms (without a sample's shape). Half the change in each element's spin–orbit energy is Fe +0.147, Ir −0.090, Cu +0.142. That splits what two elements cause together equally between them, and would add up to the first part if second order were exact.", "Orbital moments are means over a site's atoms, projected on orthogonalised (Löwdin) atomic orbitals, in second variation, and positive where parallel to the atom's spin.", "The dipolar part is summed over the spin density of the run without spin–orbit coupling. It leaves out each atom's field on itself, taking an atom to be all the points that lie nearest to it.", "In its projected form, r²SCAN sees the spin density only along the direction that is being tested, so a tilt of the spins away from that direction has no exchange field. Symmetry lets the spins cant when they lie along some of these directions. The projected form leaves out the energy of that canting, which can exceed the whole anisotropy, and reverse its sign.", "The finest k-mesh has 13,500 points. The directions' energies are summed on it by tetrahedra, which have no smearing but converge more slowly with the k-mesh. The density, the spin and orbital moments and the elements' shares have a Gaussian smearing of 0.1 eV. The PAW data and the cutoff, of 627 eV, are the defaults of the DFT code."]}, "run_times": {"this_property": ["r²SCAN single point (8 atoms, 500 k-points, spin-polarised): 65 s on 4 vCPUs (Intel Xeon).", "NumPy and SciPy, dipolar sum over the spin density: 7 s on 4 vCPUs (Intel Xeon).", "r²SCAN single point with force-theorem magnetic anisotropy, continued from the converged state, 2 runs (8 atoms, 500 k-points, spin-polarised): 12 min (4,000-point k-mesh for the non-self-consistent bands) and 32 min (13,500-point k-mesh for the non-self-consistent bands) on 4 vCPUs (Intel Xeon).", "Together these used 3.0 vCPU-hours."]}}